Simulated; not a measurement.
{"formula": "Ti6Ir2In", "space_group": "C2/m", "property": "optical response and colour of a metal", "method": {"name": "r²SCAN", "program": "our DFT code", "known_error": "In our tests on 21 metals, its reflectance near 633 nm missed the measured one by 4 percentage points in the median, but by 19 to 28 in copper, TiN and AuAl₂, and in an earlier test by 38 in VN."}, "notes": ["The spectrum is that of independent particles, without local fields or spin–orbit coupling. The free electrons' damping isn't calculated, but taken as 0.1 eV. The transitions between bands are smeared by 0.1 eV, and their lifetimes, which would smooth peaks and dips, are left out.", "A reflectance is a flat surface's at normal incidence, and the colour is that of its mirror reflection in daylight. They and ε are means over polarisations. The film is free-standing and has that mean ε, and the sunlight is AM1.5G. The sphere is far smaller than the wavelength, and a value for a range is a mean over photon energy.", "The lowest plasmon is taken as the first energy at which ε₁ rises through zero with an ε₂ under 2, or under 5 if that zero is sharp. The strongest peak of energy loss can lie far higher. Over 8 eV ε₁ often grazes zero, so the plasmon can be many eV wide, and another zero could have counted. Its energy hasn't been tested against measurement."], "structure": {"cell": {"a": 13.839, "b": 3.102, "c": 7.269, "beta": 110.1}, "sites": [["Ti", "4i", 0.2266, 0, 0.3288], ["Ti", "4i", 0.3326, 0, 0.02], ["Ti", "4i", 0.4424, 0, 0.6508], ["Ir", "4i", 0.1122, 0, 0.6587], ["In", "2a", 0, 0, 0]], "relaxed_in": "r²SCAN", "starting_structure": "a calculated one from the Alexandria database"}, "values": {"unscreened_plasma_energy_of_free_electrons_eV": 2.52, "least_unscreened_plasma_energy_over_polarisations_eV": 1.9, "polarisation_of_plasmon_and_onset": "in the direction in which the crystal conducts best", "lowest_plasmon_eV": 14.91, "interband_onset_eV": null, "reflectance_percent": {"450 nm": 52, "550 nm": 56, "633 nm": 57, "650 nm": 57}, "permittivity_at_633_nm": {"ε1": 1.8, "ε2": 26}, "interband_ε2": {"0.5 eV": 62, "0.75 eV": 49, "1 eV": 45, "1.25 eV": 37, "1.5 eV": 32, "2 eV": 25, "3 eV": 16, "5 eV": 11}, "colour_CIELAB": {"L*": 79, "a*": -1, "b*": 4, "C*": 4}, "sunlight_absorbed_by_an_opaque_piece_percent": 42, "daylight_through_a_10_nm_film_percent": 18, "width_of_hyperbolic_range_eV": 0.0, "absorption_of_a_small_sphere_in_water_um2_per_um3": {"400 to 700 nm": 12, "700 to 1350 nm": 3.8}, "mean_interband_ε2_from_800_to_2500_nm": 44}, "ground_state": {"method": "r²SCAN", "program": "our DFT code", "energy_above_hull_meV_per_atom": 76, "magnetic_order": "none"}, "repeats": [{"of": "a metal's optical spectrum", "report": ["Where the record gives no value, any figure that this repeat has for it isn't a value either.", "Optical spectrum by independent particles, in VASP with r²SCAN, on the structure that r²SCAN relaxed in our DFT code, without local fields or spin–orbit coupling. It takes from our DFT code what the highest bands add to ε₁. The free electrons' damping isn't calculated, but taken as 0.1 eV. VASP smears the transitions by 0.25 eV, against 0.1 in our DFT code, so more of the lowest ones' absorption can show at 0.5 eV.", "The free electrons' plasma energy is 2.55 eV (3.4 along b, 2.0 at 26° from a and 1.9 at 46° from c). The plasmon is given for light polarised in the direction in which the crystal conducts best. That polarisation's ε₁ first rises through zero at 0.61 eV, but with an ε₂ of 59 that is too damped to count as a plasmon. The lowest zero that is sharp, or has little loss, is the plasmon at 14.95 eV.", "The transitions between bands give a mean ε₂ of 66 at 0.5 eV, 44 at 1 eV, 26 at 2 eV, 17 at 3 eV and 11 at 5 eV. For light polarised in the direction in which the crystal conducts best, their ε₂ is already over 1 at 0.3 eV, the lowest energy that is looked at, so no onset is given. A clear window, in which it stays under 1 just above the plasmon, is looked for only where the plasmon lies under 5 eV.", "At 633 nm (1.96 eV) the mean ε is 2.1 + 26i, which carries no surface plasmon at this wavelength, so that the quality −ε₁/ε₂ counts as 0, and a flat surface reflects 57%, as a mean over polarisations. By axis, ε is −1.1 + 28i along b, 0.81 + 24i at 22° from a and 6.6 + 28i at 42° from c. With the polarisation, the reflectance runs from 56 to 60%, a contrast of 4 points.", "It reflects 52% at 450 nm, 56% at 550 nm and 57% at 650 nm. In daylight that is a lightness L* of 79, with a* = 0 (red is positive and green negative) and b* = 4 (yellow is positive and blue negative), for a chroma of 4.", "An opaque piece absorbs 42% of sunlight (AM1.5G), and a free film 10 nm thick, with its ε averaged over directions, would pass 19% of daylight.", "A sphere of it in water, far smaller than the wavelength, has a cross-section for absorption, in μm² for each μm³, of 12 from 400 to 700 nm and 3.8 from 700 to 1350 nm, as means over photon energy. It has no strong, clear peak between 0.5 and 5 eV, but rises to 49 by 5 eV. The sphere's plasmon needs ε₁ near −3.5 and a small ε₂.", "From 800 to 2500 nm the transitions between bands give a mean ε₂ of 44. Within that range their ε₂ is 66 at 0.5 eV, 51 at 0.75 eV, 44 at 1 eV, 37 at 1.25 eV and 32 at 1.5 eV.", "From 1.83 eV to 2.97 eV, ε₁ is negative for one polarisation and positive for another, and that is the widest of several such stretches. But to count as hyperbolic it has to be larger in size than ε₂ in both, and no such range is 0.05 eV wide. Within that stretch it comes nearest at 2.38 eV, where ε is −1.6 + 22i along b and 1.8 + 24i at 47° from a.", "These values are from the mean of the spectra on several k-meshes, whose plasma energies are 2.5, 2.6 and 2.6 eV."]}], "notes_on_the_results": {"notes": ["The free electrons' plasma energy is 2.52 eV (3.4 along b, 2.0 at 7° from a and 1.9 nearly perpendicular to the ab plane). The plasmon is given for light polarised in the direction in which the crystal conducts best. That polarisation's ε₁ first rises through zero at 0.56 eV, but with an ε₂ of 58 that is too damped to count as a plasmon. The lowest zero that is sharp, or has little loss, is the plasmon at 14.91 eV.", "For light polarised in the direction in which the crystal conducts best, the ε₂ of the transitions between bands is already over 1 at 0.3 eV, the lowest energy that is looked at, so no onset is given. A clear window, in which it stays under 1 just above the plasmon, is looked for only where the plasmon lies under 5 eV.", "At 633 nm, by axis, ε is −2.0 + 27i along b, 0.65 + 23i at 16° from a and 6.9 + 27i at 36° from c. Depending on the polarisation, the reflectance runs from 55 to 60%, a contrast of 4 points by the unrounded values.", "The absorption of a small sphere of it in water has no strong, clear peak between 0.5 and 5 eV, but rises to 50 μm² per μm³ by 5 eV. The sphere's plasmon needs ε₁ near −3.5 and a small ε₂.", "From 1.74 eV to 2.97 eV, ε₁ is negative for one polarisation and positive for another, and that is the widest of several such stretches. But to count as hyperbolic it has to be larger in size than ε₂ in both, and no such range is 0.05 eV wide. Within that stretch it comes nearest at 2.80 eV, where ε is −1.6 + 17i along b and 2.1 + 17i along c."]}, "run_times": {"this_property": ["Our DFT code, r²SCAN single point with independent-particle optics (9 atoms, 450 k-points, 146 bands, k·p interpolation between the k-points): 2.9 min on 4 vCPUs (Intel Xeon)."]}}